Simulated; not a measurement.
{"step": "O–H → H on another O, sought towards the channel's middle, in a cell of charge +1", "site": "one of the stack's own O atoms", "place": "3.8 Å into the amorphous Al₂O₃ from interface 2, SnO(001) over amorphous Al₂O₃", "stack": "amorphous Al₂O₃ on SnO(001)", "series": ["a proton's hop in amorphous Al₂O₃, towards the channel's middle, in a stack of amorphous Al₂O₃ on SnO(001), by its depth at interface 2, SnO(001) over amorphous Al₂O₃"], "model": "The clean cell has 221 atoms and is 10.7 × 10.7 Å in the plane. It repeats 15 Å of SnO and 13 Å of amorphous Al₂O₃, with no vacuum. The periodic stack has 15 Å of SnO(001), at its own lattice, and 13 Å of amorphous Al₂O₃, with two abrupt interfaces and no hydrogen. The glass was melted and quenched between the crystal's faces, with springs to keep the crystal whole, on the learned potential NEP89, and then annealed on the learned potential PET-MAD, while a restraint kept the layers from polarising along the normal. This one was chosen from 8 that r²SCAN+rVV10 relaxed, by their energies, gaps, built-in fields and odd coordinations. r²SCAN+rVV10 aged it by keeping whichever of 350 local disturbances lowered it, and relaxed its atoms and its period. Every Sn keeps its four O neighbours, and the outer ones' lone pairs face the glass. Three of those bond to Al, at 2.65 to 2.96 Å, and no other bond crosses. The disorder of so small a cell leaves a built-in field of about 0.2 V/nm in the SnO, in r²SCAN+rVV10. It is one model of many possible local structures.", "method": "Plane-wave PAW DFT in our DFT code, with waves that fade out about a cutoff of 510 eV and end at 561, the one k-point (¼, ¼, ¼) and 0.01 eV of Gaussian smearing. A model of springs sketched routes for this step, with its possible partners and the sides from which they meet. A learned potential followed those, and proposed 2 routes. The meta-GGA r²SCAN took a single point at each one's top, and relaxed the ends of each, with all atoms free in a fixed lattice. It ran a climbing-image nudged elastic band of five inner images on 1 of them. The screened hybrid HSE06 then relaxed that route's ends and band again. The values in the double range-separated hybrid HISS are single points on HSE06's structures. In this stack r²SCAN has rVV10 and HSE06 has D3(BJ), and the others have no dispersion. A charge's periodic images are removed by this study's own solution of Komsa and Pasquarello's model for layered dielectrics. A band edge is the bulk's in the same functional, lined up by the potential in its layer. Every functional's start, top and end were solved with a search for lower electronic states. This is one step at one site of one model, and another mechanism can be lower. The energies have no vibrations, tunnelling or temperature.", "known_errors": "Against 10 measured activation energies of H₂'s reaction with dangling bonds and of the H's loss, with zero-point terms, HSE06 was 0.35 eV off on average (16% of their size). That missed our marks, but beat predicting no change between like cases. The others' mean misses were: HISS 0.36 eV (17%), r²SCAN 0.39 eV (18%). At the Si and Ge of a channel, its barriers counted from H₂ in the gas were on average 0.33 eV too low (21%), and its energies to free an H atom 0.48 eV too high (18%). Some of the measured barriers count from H₂ dissolved in the oxide, which could move that first error by 0.1 eV (6%) either way. Those are all in Si, SiGe, SiC or SiO₂, and no other material's, passivant's or step's energy was checked. In 162 cases drawn at random, a wider search from another seed found a top over 0.1 eV lower in r²SCAN for 11, by up to 1.05 eV (65% of its barrier). In 124 cases, VASP's r²SCAN barrier on the same structures differed by 0.01 eV on average (0.9%).", "notes": ["In HSE06 the program warned that an end may lie above its minimum, which would make the barrier from it too low.", "In HSE06 the path dips at least 0.09 eV under its end on that side of the top, so the barrier from that dip is higher.", "The two paths differ in whether Al101–O190 changes, so some of the functionals' spread may come from that."], "conventions": "The reaction energy is the end's less the start's. Each is this route's own local minimum, with the reactants or the products side by side, and their lowest form can lie well under it. Atoms keep their numbers in the clean stack, but for added ones and the site's own H, which follow those, and z runs across the layers. Each near atom is given in one periodic image, so a bond may cross the cell's edge. An IAO charge is an atom's charge in our DFT code's intrinsic atomic orbitals. This thin cell's gap is wider than the bulk's, so it can hold a carrier on atoms that it would leave in a thick layer.", "bonds_in_HSE06": {"broken": ["Al109–O158", "Al109–O191", "O183–H222"], "formed": ["Al101–O190", "Al118–O191", "Al140–O183", "O158–H222"]}, "barrier_eV": {"HSE06": 0.93, "HISS": 1.02, "r²SCAN": 1.05}, "reverse_barrier_eV": {"HSE06": 1.13, "HISS": 1.19, "r²SCAN": 1.34}, "reaction_energy_eV": {"HSE06": -0.2, "HISS": -0.17, "r²SCAN": -0.29}, "agreement_of_the_functionals": {"spread_of_the_barrier": "0.12 eV, or 13% of HSE06's barrier", "all_give_the_reaction_energy_one_sign": true}, "paths": {"HSE06": {"distance_along_it_angstrom": [0.0, 0.74, 1.59, 2.6, 3.14, 4.15, 4.96], "uncorrected_energy_eV": [0.0, 0.13, 0.93, -0.21, -0.32, -0.25, -0.23], "lengths_angstrom": {"Al101–O190": [2.56, 2.65, 2.69, 2.73, 2.76, 2.14, 1.96], "Al109–O158": [1.96, 1.99, 2.23, 2.38, 2.49, 2.42, 2.37], "Al109–O191": [1.95, 1.96, 1.97, 1.97, 1.94, 2.09, 2.81], "Al118–O191": [3.1, 3.05, 3.02, 2.93, 2.93, 2.74, 2.11], "Al140–O183": [2.39, 2.23, 2.12, 1.91, 1.89, 1.89, 1.9], "O158–H222": [2.59, 2.12, 1.23, 0.96, 0.97, 0.97, 0.97], "O183–H222": [0.99, 0.97, 1.23, 2.31, 2.53, 2.54, 2.59]}}, "r²SCAN": {"distance_along_it_angstrom": [0.0, 0.66, 1.36, 2.12, 2.71, 3.21, 3.75], "uncorrected_energy_eV": [0.0, 0.12, 0.28, 1.04, 0.27, -0.21, -0.31], "lengths_angstrom": {"Al109–O158": [1.97, 1.92, 1.91, 2.11, 2.21, 2.24, 2.42], "Al109–O191": [1.99, 2.29, 2.77, 2.81, 2.82, 2.83, 2.83], "Al118–O191": [3.03, 2.72, 2.29, 2.27, 2.23, 2.16, 2.1], "Al140–O183": [2.36, 2.26, 2.25, 2.15, 2.01, 1.92, 1.9], "O158–H222": [2.58, 2.36, 2.03, 1.23, 0.98, 0.97, 0.97], "O183–H222": [1.0, 0.98, 0.98, 1.25, 1.9, 2.4, 2.6]}}}, "hydrogen's_vibrations_in_r²SCAN": {"moving_atoms_with_all_others_held": ["H222"], "harmonic_modes_per_cm": {"start": [732, 1212, 3108], "top": ["1285i", 1461, 1624], "end": [500, 975, 3565]}, "zero_point_energy_to_add_eV": {"barrier": {"H": -0.122, "D": -0.086}, "reverse_barrier": {"H": -0.121, "D": -0.086}, "reaction_energy": {"H": -0.001, "D": -0.001}}}, "rates": {"about": "Estimates as (kT/h) exp(−barrier/kT), with any zero-point term above, and with no entropy or tunnelling. They are for atoms that already lie as at that end, so the supply of a reactant isn't in them. A barrier under 0.15 eV has none, nor has a path with no top between its ends, or an end that is held or that lies over a dip. The isotope ratio is from the harmonic partition functions of the modes above. An error of 0.1 eV is a factor of 18 at 125 °C, and of 6 at 400 °C.", "forward at 125 °C": {"log10_per_second": {"HSE06": 2.7, "HISS": 1.6, "r²SCAN": 1.2}, "spread_in_decades": 1.5, "rate_over_that_with_D_for_every_moving_H": 3.1}, "forward at 400 °C": {"log10_per_second": {"HSE06": 7.1, "HISS": 6.4, "r²SCAN": 6.2}, "spread_in_decades": 0.9, "rate_over_that_with_D_for_every_moving_H": 2.1}, "reverse at 125 °C": {"log10_per_second": {"HSE06": 0.1, "HISS": -0.6, "r²SCAN": -2.5}, "spread_in_decades": 2.6, "rate_over_that_with_D_for_every_moving_H": 3.3}, "reverse at 400 °C": {"log10_per_second": {"HSE06": 5.6, "HISS": 5.1, "r²SCAN": 4.0}, "spread_in_decades": 1.6, "rate_over_that_with_D_for_every_moving_H": 2.3}}, "electrons_in_HSE06": {"gap of SnO, eV": 0.24, "start": {"iao_charges": {"H222": 0.41, "O158": -0.93, "O183": -0.76}}, "top": {"iao_charges": {"H222": 0.41, "O158": -0.87, "O183": -0.84}}, "end": {"iao_charges": {"H222": 0.43, "O158": -0.77, "O183": -0.88}}}, "ends_in_HSE06": {"start": [{"atom": "H222", "bonds_angstrom": {"O183": 0.988}}, {"atom": "O158", "bonds_angstrom": {"Al141": 1.734, "Al140": 1.741, "Al109": 1.96}, "bond_angles_degrees": [90.2, 118.5, 119.2]}, {"atom": "O183", "bonds_angstrom": {"H222": 0.988, "Al111": 1.803, "Al109": 2.069}, "bond_angles_degrees": [96.3, 107.9, 149.3]}], "end": [{"atom": "H222", "bonds_angstrom": {"O158": 0.965}}, {"atom": "O158", "bonds_angstrom": {"H222": 0.965, "Al141": 1.826, "Al140": 1.867}, "bond_angles_degrees": [115.7, 120.4, 121.8]}, {"atom": "O183", "bonds_angstrom": {"Al111": 1.813, "Al109": 1.863, "Al140": 1.898}, "bond_angles_degrees": [96.6, 119.7, 143.5]}]}, "near_atoms_in_HSE06_angstrom": {"start": {"H222": [-0.16, 1.24, -0.1], "O183": [-0.52, 0.83, -0.92], "O158": [0.67, -1.21, 0.0], "Al140": [-0.85, -1.53, -0.79], "Al109": [1.23, -0.09, -1.51], "O187": [2.34, 0.71, -0.28], "O191": [-0.01, -1.33, -2.36], "Al111": [-2.03, 1.71, -1.35], "O171": [-2.51, -1.36, -0.3], "Al141": [1.68, -2.54, 0.47], "O210": [0.77, 2.68, 0.86], "Al102": [2.39, 2.35, 0.27], "O193": [2.74, -1.05, -1.94], "O190": [-1.05, -3.32, -0.59], "O173": [1.35, 1.12, -3.06], "O164": [-1.83, 3.28, -0.54], "O165": [-3.57, 1.07, -0.84], "O176": [0.87, -3.56, 1.57], "Al132": [-0.37, 3.88, 0.38], "O211": [3.38, -2.16, 0.44], "O154": [1.73, -3.63, -1.17], "O159": [-1.96, 2.12, -3.07], "Al107": [-0.27, 1.74, -3.86], "O147": [-1.05, 0.12, -4.32], "Al118": [0.06, -4.3, -1.47], "Al101": [-0.72, -4.09, 1.83]}, "top, those over 0.1 Å from the start": {"H222": [0.0, 0.0, 0.0], "O183": [-0.55, 0.59, -0.93], "O158": [0.5, -1.12, 0.12], "Al140": [-0.92, -1.49, -0.93], "Al109": [1.24, 0.01, -1.65], "O191": [0.1, -1.4, -2.41], "Al111": [-1.96, 1.64, -1.28], "O210": [0.94, 2.89, 1.03]}, "end, those over 0.1 Å from the start": {"H222": [0.7, -0.49, 0.86], "O183": [-0.56, 0.43, -1.21], "O158": [0.62, -1.23, 0.24], "Al140": [-0.9, -1.4, -0.84], "Al109": [1.28, 0.26, -1.48], "O187": [2.28, 0.78, -0.09], "O191": [-0.12, -2.03, -2.33], "Al111": [-1.94, 1.59, -1.33], "Al141": [1.75, -2.63, 0.53], "O210": [0.91, 2.98, 1.0], "Al102": [2.43, 2.49, 0.35], "O193": [2.59, -0.95, -1.8], "O190": [-0.98, -3.29, -0.31], "O164": [-1.73, 3.2, -0.55], "O176": [0.94, -3.6, 1.64], "Al132": [-0.31, 3.98, 0.34], "O211": [3.4, -2.07, 0.47], "O154": [1.77, -3.53, -1.11], "O147": [-1.05, -0.01, -4.14], "Al118": [0.05, -3.99, -1.58], "Al101": [-0.75, -3.98, 1.5]}}, "run_times": ["r²SCAN relaxation in our DFT code (221 atoms): 80 s on 16 vCPUs (AMD EPYC).", "r²SCAN single point with a search for lower states in our DFT code, 4 runs (221 to 222 atoms): 106 to 674 s each on 16 vCPUs (AMD EPYC, AMD EPYC 9755, Intel Xeon).", "sketches of the reaction's routes from a model of springs: 4 s on 2 vCPUs (AMD EPYC).", "searches for saddles and their ends with a learned potential, and not DFT (222 atoms): 22 s on one shared H100.", "r²SCAN single point in our DFT code, 2 runs (222 atoms): 60 to 87 s each on 16 vCPUs (Intel Xeon).", "r²SCAN relaxation of a reaction's end in our DFT code, 4 runs (222 atoms): 111 to 342 s each on 16 vCPUs (AMD EPYC, Intel Xeon).", "r²SCAN elastic band in our DFT code (222 atoms): 526 s on 16 vCPUs (AMD EPYC).", "HSE06 relaxation in our DFT code (221 atoms): 338 s on 16 vCPUs (AMD EPYC).", "HSE06 single point with a search for lower states in our DFT code (221 atoms): 36 s on one H200.", "HSE06 relaxation of a reaction's end in our DFT code, 2 runs (222 atoms): 548 to 578 s each on 16 vCPUs (AMD EPYC, Intel Xeon).", "HSE06 elastic band in our DFT code (222 atoms): 2,178 s on 32 vCPUs (AMD EPYC).", "HSE06 single point with a search for lower states in our DFT code, 3 runs (222 atoms): 562 to 826 s each on 32 vCPUs (AMD EPYC).", "HISS single point with a search for lower states in our DFT code, 3 runs (222 atoms): 703 to 1,793 s each on 32 vCPUs (AMD EPYC, Intel Xeon).", "HISS single point with a search for lower states in our DFT code (221 atoms): 60 s on one H200.", "r²SCAN displacements of hydrogen in our DFT code, 3 runs (222 atoms): 204 to 319 s each on 16 vCPUs (AMD EPYC, Intel Xeon)."]}